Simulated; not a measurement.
{"formula": "SrRuF6", "space_group": "R-3m", "property": "orbital make-up of the electronic states", "method": {"name": "r²SCAN, with Löwdin's projections of the states", "program": "our DFT code", "known_error": "In our tests on 61 crystals, our DFT code and VASP agreed within 0.05 eV on a centre and 1 point on a share nine times in ten, but another choice of orbitals often changes a share by 10 to 60% of itself, and typically moves a centre by 0.1 eV, or by 0.3 for an early metal's d and 0.7 for a metal's p."}, "notes": ["Our DFT code projects the states on free atoms' orbitals, made orthogonal by Löwdin's method, and our own script averages over energy, so counts and shares are approximate.", "A shell's centre is the mean energy of the middle 80% of its filled states, over all its element's atoms, and its marks are the means around their 10% and 90% points. Its count includes its share of the bonds, so a formally empty shell has one too.", "What a shell has below the lowest energy that is counted, as in the 2s bands of N, O and F, is left out, so its count can be short.", "Energies are from the valence-band top, and states are counted down to −12 eV. A shell may have gaps between its marks, so its centre is a mean and needn't be a level. Weight in a distant band can pull a mark far out, and the centre too.", "The shares of the highest filled and the lowest empty state are means over any states that are degenerate with them. Those within 0.3 eV can differ, since a flatter band nearby can outweigh that state.", "The rest of the states lies in shells that aren't named, such as most elements' outer s, or in no orbital, as between the atoms. Most metals' empty p shells aren't projected on, so their neighbours' counts and shares take in part of that weight.", "The empty d shell of Sr is projected on for the shares, and not for the counts.", "The d shell of Sr is wide enough to take in part of the neighbours' states, so its weight in the filled states can be too high.", "The remaining notes are on the crystal's structure and ground state.", "r²SCAN can choose the wrong magnetic order, or give one to a crystal that really has none."], "caution": "The crystal's structure or ground state is in some doubt; see the notes after the results.", "structure": {"cell": {"a": 7.235, "c": 7.005}, "sites": [["Sr", "3a", 0, 0, 0], ["Ru", "3b", 0, 0, 0.5], ["F", "18h", 0.1209, 0.8791, 0.6683]], "relaxed_in": "r²SCAN", "starting_structure": "a calculated one from the Alexandria database"}, "values": {"filled_shells": {"Ru 4d": {"electrons_per_atom": 5.6, "centre_eV": -4.11, "lower_mark_eV": -7.3, "upper_mark_eV": -0.3}, "F 2p": {"electrons_per_atom": 5.6, "centre_eV": -4.87, "lower_mark_eV": -6.9, "upper_mark_eV": -3.3}}, "shares_within_0.3_eV_of_the_valence_band_top_percent": {"Ru 4d": 72, "F 2p": 26, "Sr 4d": 1, "the rest": 2}, "shares_within_0.3_eV_of_the_conduction_band_bottom_percent": {"Ru 4d": 75, "F 2p": 22, "Sr 4d": 1, "the rest": 1}, "shares_of_the_highest_filled_state_percent": {"Ru 4d": 70, "F 2p": 28, "the rest": 2}, "shares_of_the_lowest_empty_state_percent": {"Ru 4d": 78, "F 2p": 20, "Sr 4d": 2, "the rest": 1}}, "ground_state": {"method": "r²SCAN", "program": "our DFT code", "energy_above_hull_meV_per_atom": 0, "magnetic_order": "antiferromagnetic"}, "notes_on_the_results": {"notes": ["The remaining notes are on the crystal's structure and ground state.", "In its magnetic order, a distortion strains the crystal by up to 2.2% and shifts atoms by up to 0.03 Å, which is averaged out in the structure that is given.", "Without a U, the gap in r²SCAN of a compound with moments on an open d shell can be several times too narrow.", "The ground state leaves out spin–orbit coupling, which is strong on Ru, and can change or remove the moments, and with them the order and any gap."]}, "run_times": {"this_property": ["Our DFT code, r²SCAN single point with density of states, 2 runs (16 atoms, 140 k-points, 864-point k-mesh for the density of states, spin-polarised): 75 to 79 s each on 16 vCPUs (AMD EPYC).", "Of these, the runs added for the analysis of the shells (methods run: r²SCAN) used 20 vCPU-minutes.", "Of these, the runs added for the analysis of the band edges (methods run: r²SCAN) used 21 vCPU-minutes.", "A calculation may also rest on runs that weren't added for it."]}}